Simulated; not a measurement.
{"formula": "Cs2KP", "space_group": "P6_3/mmc", "property": "electric field gradients and quadrupole couplings", "method": {"name": "r²SCAN+rVV10", "program": "dft", "known_error": "In our tests on 74 crystals, 83 quadrupole couplings of various elements lay typically 10% from the measured ones, and within 25% four times in five, though small ones can be far off."}, "notes": ["The gradients are for atoms at rest. Vzz is the tensor's principal value of largest size. A coupling is the size of eQVzz/h, for the isotope's tabulated quadrupole moment Q (Stone, IAEA, INDC(NDS)-0833, 2021)."], "caution": "The crystal's structure or ground state is in some doubt; see the notes after the results.", "structure": {"cell": {"a": 5.756, "c": 11.297}, "sites": [["Cs", "4f", "1/3", "2/3", 0.5846], ["K", "2b", 0, 0, 0.25], ["P", "2c", "1/3", "2/3", 0.25]], "relaxed_in": "r²SCAN+rVV10", "starting_structure": "a calculated one from the Alexandria database"}, "values": {"sites": {"Cs": {"Vzz_1e21_V_per_m2": -5.37, "asymmetry": 0.0, "isotope": "133Cs", "quadrupole_coupling_size_MHz": 0.446, "highest_NQR_line_MHz": 0.095}, "K": {"Vzz_1e21_V_per_m2": 4.68, "asymmetry": 0.0, "Vzz_axis": "along c", "isotope": "39K", "quadrupole_coupling_size_MHz": 6.82, "highest_NQR_line_MHz": 3.41}, "P": {"Vzz_1e21_V_per_m2": 0.41, "asymmetry": 0.0}}}, "ground_state": {"method": "r²SCAN+rVV10", "program": "dft", "energy_above_hull_meV_per_atom": 0, "magnetic_order": "none"}, "notes_on_the_results": {"notes": ["The remaining notes are on the crystal's structure and ground state.", "In r²SCAN+rVV10, a gap as narrow as this crystal's is often half the real one, or less."]}, "run_times": {"this_property": ["r²SCAN+rVV10 single point with electric field gradients (8 atoms, 196 k-points): 14 s on 4 vCPUs (Intel Xeon)."]}}